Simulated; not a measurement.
{"series": "Core levels after adsorption of oxidants on bare Co(0001)", "what_changes": "the oxidant", "about": "These values are gathered from the members' own records, and the series may have further members that aren't given here. A pair of members is compared in the methods that have both. The methods disagree on it if two put it in opposite orders, each by more than any stated margin, and it's otherwise too close to tell if one is within that margin. Signs are counted likewise. A percentage is null where the mean size is within the margin. Agreement between methods doesn't show that they're right.", "quantities": [{"quantity": "O 1s binding energy from the Fermi level, in eV", "methods_and_checks": ["Plane-wave PAW DFT in VASP 6.6.1, as the difference of total energies with and without a core hole, corrected on a surface for the hole's periodic images. Each functional takes the same structure, which r²SCAN+rVV10 in our DFT code relaxed, mostly from a learned potential's proposal. Each element's binding energies are tied to one measured line, so the functionals' agreement on their size shows little, and it's their changes between members that test them. The runs have a frozen core, and on our test molecules r²SCAN's 2p shifts of Al, Si, P and S were on average 6 to 7% larger than all-electron PySCF's, by up to 0.6 eV, and some metals' were off by as large a share or more. A small shift whose initial- and final-state parts nearly cancel can be off by a larger one. A member with unlike atoms of an element gives the sort that its note names. Unless the quantity names an element, that atom can be of another element from one member to the next, as the one that binds comes first. Outside metals each face has its own zero, its vacuum level, so a change of binding energy between faces includes that of their potentials, and spectra wouldn't show it as it stands. Members can differ in their site and coverage, and their own records have the known errors."], "members": [{"member": "H2O", "note": "1s of O in H2O, bonded to 2 H, and to Co of the surface", "r²SCAN": 533.26, "RPBE": 533.22, "PBEsol": 533.18}, {"member": "H2O2", "note": "1s of O in H2O2, bonded to H and O, and to Co of the surface", "r²SCAN": 532.7, "RPBE": 532.79, "PBEsol": 532.9}, {"member": "O2", "note": "1s of O in O2, bonded to O, and to 2 Co of the surface", "r²SCAN": 530.75, "RPBE": 530.85, "PBEsol": 531.06}, {"member": "O3", "note": "1s of O in O3, bonded to O, and to Co of the surface", "r²SCAN": 530.61, "RPBE": 530.62, "PBEsol": 530.81}, {"member": "N2O", "note": "1s of O in N2O, bonded to N, and to Co of the surface", "r²SCAN": 530.1, "RPBE": 530.18, "PBEsol": 530.35}], "agreement": {"margin": 0.1, "all methods": {"on_each_member's_sign": {"agree": 5, "disagree": 0}, "on_each_pair's_order": {"agree": 10, "disagree": 0}}, "RPBE against r²SCAN": {"on_each_member's_sign": {"agree": 5, "disagree": 0}, "on_each_pair's_order": {"agree": 10, "disagree": 0}, "mean_difference": 0.048, "mean_absolute_difference_as_percent_of_the_mean_size": 0.0, "mean_absolute_difference_in_changes_between_members_as_percent_of_their_mean_size": 4.3}, "PBEsol against r²SCAN": {"on_each_member's_sign": {"agree": 5, "disagree": 0}, "on_each_pair's_order": {"agree": 10, "disagree": 0}, "mean_difference": 0.176, "mean_absolute_difference_as_percent_of_the_mean_size": 0.0, "mean_absolute_difference_in_changes_between_members_as_percent_of_their_mean_size": 9.9}}}, {"quantity": "shift of the named atom's line from the free molecule's, in eV", "methods_and_checks": ["Plane-wave PAW DFT in VASP 6.6.1, as the difference of total energies with and without a core hole, corrected on a surface for the hole's periodic images. Each functional takes the same structure, which r²SCAN+rVV10 in our DFT code relaxed, mostly from a learned potential's proposal. Each element's binding energies are tied to one measured line, so the functionals' agreement on their size shows little, and it's their changes between members that test them. The runs have a frozen core, and on our test molecules r²SCAN's 2p shifts of Al, Si, P and S were on average 6 to 7% larger than all-electron PySCF's, by up to 0.6 eV, and some metals' were off by as large a share or more. A small shift whose initial- and final-state parts nearly cancel can be off by a larger one. A member with unlike atoms of an element gives the sort that its note names. Unless the quantity names an element, that atom can be of another element from one member to the next, as the one that binds comes first. Outside metals each face has its own zero, its vacuum level, so a change of binding energy between faces includes that of their potentials, and spectra wouldn't show it as it stands. Members can differ in their site and coverage, and their own records have the known errors."], "members": [{"member": "H2O", "note": "1s of O in H2O, bonded to 2 H, and to Co of the surface; counted from free H2O's O bonded to 2 H", "r²SCAN": -1.62, "RPBE": -1.9, "PBEsol": -1.62}, {"member": "H2O2", "note": "1s of O in H2O2, bonded to H and O, and to Co of the surface; counted from free H2O2's O bonded to H and O", "r²SCAN": -3.16, "RPBE": -3.28, "PBEsol": -2.97}, {"member": "O3", "note": "1s of O in O3, bonded to O, and to Co of the surface; counted from free O3's O bonded to O", "r²SCAN": -6.13, "RPBE": -6.17, "PBEsol": -5.86}, {"member": "N2O", "note": "1s of O in N2O, bonded to N, and to Co of the surface; counted from free N2O's O bonded to N", "r²SCAN": -6.69, "RPBE": -6.68, "PBEsol": -6.36}], "agreement": {"margin": 0.1, "all methods": {"on_each_member's_sign": {"agree": 4, "disagree": 0}, "on_each_pair's_order": {"agree": 6, "disagree": 0}}, "RPBE against r²SCAN": {"on_each_member's_sign": {"agree": 4, "disagree": 0}, "on_each_pair's_order": {"agree": 6, "disagree": 0}, "mean_difference": -0.107, "mean_absolute_difference_as_percent_of_the_mean_size": 2.6, "mean_absolute_difference_in_changes_between_members_as_percent_of_their_mean_size": 5.2}, "PBEsol against r²SCAN": {"on_each_member's_sign": {"agree": 4, "disagree": 0}, "on_each_pair's_order": {"agree": 6, "disagree": 0}, "mean_difference": 0.197, "mean_absolute_difference_as_percent_of_the_mean_size": 4.5, "mean_absolute_difference_in_changes_between_members_as_percent_of_their_mean_size": 5.9}}}, {"quantity": "shift from the substrate's own line, of a surface atom that the species has changed, in eV", "methods_and_checks": ["Plane-wave PAW DFT in VASP 6.6.1, as the difference of total energies with and without a core hole, corrected on a surface for the hole's periodic images. Each functional takes the same structure, which r²SCAN+rVV10 in our DFT code relaxed, mostly from a learned potential's proposal. Each element's binding energies are tied to one measured line, so the functionals' agreement on their size shows little, and it's their changes between members that test them. The runs have a frozen core, and on our test molecules r²SCAN's 2p shifts of Al, Si, P and S were on average 6 to 7% larger than all-electron PySCF's, by up to 0.6 eV, and some metals' were off by as large a share or more. A small shift whose initial- and final-state parts nearly cancel can be off by a larger one. A member with unlike atoms of an element gives the sort that its note names. Unless the quantity names an element, that atom can be of another element from one member to the next, as the one that binds comes first. Outside metals each face has its own zero, its vacuum level, so a change of binding energy between faces includes that of their potentials, and spectra wouldn't show it as it stands. Members can differ in their site and coverage, and their own records have the known errors."], "members": [{"member": "H2O", "note": "2p3/2 of surface Co bonded to 9 Co, and to O of the species; its own record has a doubt", "r²SCAN": -0.11, "RPBE": -0.15, "PBEsol": -0.15}, {"member": "H2O2", "note": "2p3/2 of surface Co bonded to 9 Co, and to O of the species; its own record has a doubt", "r²SCAN": -0.08, "RPBE": -0.11, "PBEsol": -0.11}, {"member": "O2", "note": "2p3/2 of surface Co bonded to 9 Co, and to O of the species; its own record has a doubt", "r²SCAN": -0.03, "RPBE": -0.06, "PBEsol": -0.07}, {"member": "O3", "note": "2p3/2 of surface Co bonded to 9 Co, and to O of the species; its own record has a doubt", "r²SCAN": 0.16, "RPBE": 0.08, "PBEsol": 0.06}, {"member": "N2O", "note": "2p3/2 of surface Co bonded to 9 Co, and to O of the species; its own record has a doubt", "r²SCAN": 0.03, "RPBE": -0.06, "PBEsol": -0.07}], "agreement": {"margin": 0.1, "all methods": {"on_each_member's_sign": {"agree": 1, "disagree": 0, "too_close_to_tell": 4}, "on_each_pair's_order": {"agree": 4, "disagree": 0, "too_close_to_tell": 6}}, "RPBE against r²SCAN": {"on_each_member's_sign": {"agree": 1, "disagree": 0, "too_close_to_tell": 4}, "on_each_pair's_order": {"agree": 4, "disagree": 0, "too_close_to_tell": 6}, "mean_difference": -0.054, "mean_absolute_difference_as_percent_of_the_mean_size": null, "mean_absolute_difference_in_changes_between_members_as_percent_of_their_mean_size": 26.2}, "PBEsol against r²SCAN": {"on_each_member's_sign": {"agree": 1, "disagree": 0, "too_close_to_tell": 4}, "on_each_pair's_order": {"agree": 4, "disagree": 0, "too_close_to_tell": 6}, "mean_difference": -0.062, "mean_absolute_difference_as_percent_of_the_mean_size": null, "mean_absolute_difference_in_changes_between_members_as_percent_of_their_mean_size": 30.8}}}]}